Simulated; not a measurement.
{"formula": "NaNpOsO6", "space_group": "P-31c", "property": "refractive index and optical absorption", "method": {"name": "r²SCAN by independent particles, moved to HSE06's gap, without excitons, local fields, phonons or spin–orbit coupling", "program": "dft", "known_error": "We have no test on magnets, and in our tests on 54 other crystals with direct gaps over 1.2 eV, it missed the refractive index measured below the gap by 3% on average."}, "notes": ["Spin–orbit coupling, which is left out, splits a partly filled f shell, and may change the gap and this spectrum markedly.", "The onsets share the error of HSE06's gap. We have no test on such magnets, and in our tests on four magnetic dioxides of actinides HSE06 missed the measured gap by 0.3 eV on average.", "Coordinates of k are in the reciprocal axes of the conventional cell.", "The remaining notes are on the crystal's structure and ground state.", "A partly filled 5f shell has several states in r²SCAN, and a calculation can end in one that is up to 0.1 eV per atom above the lowest, with another gap and another ranking of the magnetic orders.", "The ground state's moments on neptunium are the spins alone, without the orbital moments that spin–orbit coupling brings. The real moments on neptunium, and their order, may be quite different, or they may vanish.", "r²SCAN puts the filled 5f levels of neptunium too high and the empty ones too low, so the real gap may be much wider than r²SCAN's, as it was by 1.5 to 2 eV in our tests of three dioxides.", "The magnetic orders were compared without spin–orbit coupling, which is strong on Os, and can change which is lowest.", "r²SCAN can choose the wrong magnetic order, or give one to a crystal that really has none."], "caution": "Some of these results are doubtful; see the notes after them.", "values": {"refractive_index_at_long_wavelengths": 2.39, "electronic_permittivity": 5.71, "refractive_index_at_589_nm": 2.77, "refractive_index_at_589_nm_by_polarisation": {"across c": 2.98, "along c": 2.28}, "birefringence_at_long_wavelengths": 0.559, "birefringence_at_589_nm": 0.702, "abbe_number": null, "onset_of_direct_absorption_at_1_per_μm_eV": 2.1, "onset_above_band_gap_eV": 0.21, "onset_of_direct_absorption_at_10_per_μm_eV": 2.48, "direct_absorption_at_589_nm_per_μm": 1.2, "efficiency_of_an_ideal_solar_cell_0.5_μm_thick_by_direct_absorption_percent": 15.9}, "structure": {"cell": {"a": 5.371, "c": 9.933}, "sites": [["Na", "2b", 0, 0, 0], ["Np", "2c", "1/3", "2/3", 0.25], ["Os", "2d", "2/3", "1/3", 0.25], ["O", "12i", 0.0179, 0.3708, 0.6437]], "relaxed_in": "r²SCAN", "starting_structure": "a calculated one from the Alexandria database"}, "ground_state": {"method": "r²SCAN", "program": "dft", "energy_above_hull_meV_per_atom": 66, "magnetic_order": "antiferromagnetic", "kind_of_order_is_decided_in_this_method": false}, "notes_on_the_results": {"notes": ["Every transition is moved up by 1.17 eV, which makes the least direct gap 2.10 eV, as in HSE06. The band gap in HSE06 is 1.89 eV, and without phonons nothing is absorbed between the two.", "The transition across r²SCAN's least direct gap, at a point near k = (0.34, −0.17, 0.14), is forbidden or nearly so: its Kane energy 2|p|²/m is under 0.01 eV. No transition at that point up to 3.0 eV higher has a mean Kane energy of 1 eV.", "The polarisations' onsets lie close together: their spread, from where one reaches 1 per μm to where all do, is 0.03 eV.", "Up to 9 eV, the mean ε₂, smoothed by 0.1 eV, has 7 peaks, of which the lowest in energy and the most prominent are 3.3 at 2.6 eV, 4.9 at 3.2 eV, 5.3 at 3.7 eV and 6.2 at 4.2 eV.", "Light of 589 nm lies above the direct gap, so the index there is the real part of a complex one, which we haven't tested and which can change fast with the wavelength. The mean index rises by 0.3784 from 656 to 486 nm, for an Abbe number of 4.7, which doesn't count, since the crystal absorbs at or near those wavelengths.", "Sunlight (AM1.5G) offers 17.2 mA/cm² above the band gap of 1.89 eV, of which a film 500 nm thick on a mirror, with no reflection at its front, absorbs 10.9 by direct transitions. With only the radiative loss of a perfect absorber with that gap, a film's efficiency would be 15.9%. That is as uncertain as the absorption near the edge.", "The shift exceeds the gap that it corrects, so the strength of the absorption near the edge is uncertain. Where that absorption is strong, the index is uncertain too, even at long wavelengths. In a magnet one shift for all transitions is crude, and those within an ion's own shell, which colour many such crystals, are missing. With Np, spin–orbit coupling could lower the edge by anything from almost nothing to about 1.2 eV, and no value from this spectrum is corrected for that. If p, d or f levels of Np and Os form a band edge, spin–orbit coupling mixes them, which can brighten a weak or forbidden transition, though not one that parity forbids. r²SCAN misplaces the f levels of Np, so the transitions from or to them are unreliable.", "The remaining notes are on the crystal's structure and ground state.", "The magnetic order is undecided, since the lowest states are too close to rank with confidence.", "The gap depends on the order: in r²SCAN and on the same k-points, another state, with a net moment of 4.0 μB per formula unit, has a gap that is 0.06 eV narrower."]}, "run_times": {"this_property": ["HSE06 single point with band energies, 2 runs (18 atoms, 48 k-points, bands at 5 k-points, spin-polarised): 4.6 to 7.2 min each on 16 vCPUs (Intel Xeon).", "PBEsol+U single point, 2 runs (18 atoms, 12 k-points, spin-polarised): 20 to 21 s each on 4 vCPUs (Intel Xeon).", "PBEsol+U search for the lowest filling of the orbitals (18 atoms, 12 k-points, spin-polarised, light settings): 43 s on 4 vCPUs (Intel Xeon).", "r²SCAN single point with independent-particle optics, 2 runs (18 atoms, 192 k-points, spin-polarised): 86 s (1 k-point for the optics, 58 empty bands) and 16 min (88 empty bands, k·p interpolation between the k-points) on 16 vCPUs (Intel Xeon).", "Together these used 8.0 vCPU-hours."]}}